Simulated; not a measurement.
{"formula": "CrTiVO6", "space_group": "P4_2nm", "property": "magnetic ground state among collinear orders", "method": {"name": "r²SCAN+U (U = 1 eV on Cr, 1.4 eV on Ti and 1 eV on V)", "program": "dft", "known_error": "On oxides and halides with a U in our tests, it told rightly whether a magnet has a net moment or is an antiferromagnet in 158 of 184, missed measured ordered moments by 0.3 μB on average, and gave an order to 10 of 11 that really have none. Its competing phases and elements may have used one too. Put on one zero, their energies agreed within 0.13 meV per atom in nine of ten, but about one magnetic run in fifty ended in another state."}, "notes": ["The moments are spins alone, and a site's is that within a sphere whose radius is about 0.4 of its atom's shortest bond.", "A label such as O1 counts that element's sites, in the structure's order.", "In our tests on oxides, the gap in r²SCAN with a U missed measured ones by 0.5 eV on average, and was about as often too wide as too narrow."], "caution": "Some of these results are doubtful; see the notes after them.", "structure": {"cell": {"a": 4.545, "c": 8.716}, "sites": [["Cr", "2a", 0, 0, 0], ["Ti", "2a", 0, 0, 0.3275], ["V", "2a", 0, 0, 0.6636], ["O", "4c", 0.1932, 0.1932, 0.511], ["O", "4c", 0.1927, 0.1927, 0.8279], ["O", "4c", 0.2019, 0.2019, 0.1706]], "relaxed_in": "r²SCAN+U (U = 1 eV on Cr, 1.4 eV on Ti and 1 eV on V)", "starting_structure": "a calculated one from the Alexandria database"}, "values": {"magnetic_order": "ferromagnetic", "kind_of_order_is_decided_in_this_method": true, "net_moment_μB_per_formula_unit": 3.0, "magnetisation_T": 0.39, "site_moments_μB": {"Cr": 2.32, "Ti": 0.04, "V": 0.2, "O1": -0.04}, "list_of_orders": [{"order": "parallel spins", "energy_meV_per_magnetic_atom": 0}, {"order": "spins opposed in none of the Cr–Cr pairs at 4.55 Å and half at 5.42 Å", "energy_meV_per_magnetic_atom": 3.3}, {"order": "spins opposed in half of the Cr–Cr pairs at 4.55 Å and half at 5.42 Å", "energy_meV_per_magnetic_atom": 4.6}, {"order": "spins opposed in all of the Cr–Cr pairs at 4.55 Å and half at 5.42 Å", "energy_meV_per_magnetic_atom": 5.7}]}, "ground_state": {"method": "r²SCAN+U", "program": "dft", "energy_above_hull_meV_per_atom": 52}, "notes_on_the_results": {"notes": ["By their coarse meshes of k-points, the list's energies can be several meV off.", "This is the lowest state found from eight collinear starts. The list's distances and energies, per Cr, are from rougher runs with fewer k-points, on the structure relaxed from parallel spins. With the two compared states relaxed and with the full k-points, the best other state of short period (spins opposed in none of the pairs at 4.55 Å and all at 5.42 Å) lies 5.9 meV per Cr higher. An order that turns over less often, as with two layers up and two down, lies closer to parallel spins, at +3.3 meV per Cr with the full k-points, but isn't counted as the best other state. At least one more order whose period is longer than the shortest in its direction lies closer too, and isn't counted either. The list leaves out further states, from +6.2 up."]}}